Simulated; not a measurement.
{"formula": "Sr6IrIn2", "space_group": "P2_1/c", "property": "magnetic ground state among collinear orders", "method": {"name": "r²SCAN", "program": "dft", "known_error": "On metals with no moment on V to Ni or in an f shell in our tests, it told rightly whether a magnet has a net moment or is an antiferromagnet in 4 of 7, gave moments to 7 of 18 that have no magnetic order, and made weak magnets' moments several times too large. Its competing phases and elements may have used any of our builds. Put on one zero, their energies agreed within 0.13 meV per atom in nine of ten, but about one magnetic run in fifty ended in another state."}, "notes": ["The moments are spins alone, and a site's is that within a sphere whose radius is about 0.4 of its atom's shortest bond.", "The values with spin–orbit coupling rest on a further run, with no atom moved and the spins started along c. All the others leave it out.", "r²SCAN can give a metal moments that are too large, or that the real one lacks, and can choose the wrong order."], "caution": "Some of these results are doubtful; see the notes after them.", "structure": {"cell": {"a": 7.415, "b": 9.074, "c": 13.129, "beta": 123.53}, "sites": [["Sr", "4e", 0.139, 0.033, 0.2512], ["Sr", "4e", 0.2017, 0.7035, 0.0585], ["Sr", "4e", 0.3836, 0.1573, 0.0548], ["Ir", "2a", 0, 0, 0], ["In", "4e", 0.2919, 0.1104, 0.7411]], "relaxed_in": "r²SCAN", "starting_structure": "a calculated one from the Alexandria database"}, "values": {"magnetic_order": "ferromagnetic", "kind_of_order_is_decided_in_this_method": true, "net_moment_μB_per_formula_unit": 0.95, "magnetisation_T": 0.03, "site_moments_μB": {"Ir": 0.11, "In": 0.27}, "spin_polarisation_at_fermi_level_percent": -75, "with_spin_orbit": {"sizes_of_spin_moments_μB": {"In": 0.28}, "net_spin_moment_μB_per_formula_unit": 0.97}, "without_it_on_the_same_k_points": {"sizes_of_spin_moments_μB": {"In": 0.28}, "net_spin_moment_μB_per_formula_unit": 1.0}, "list_of_orders": [{"order": "parallel spins", "energy_meV_per_magnetic_atom": 0}, {"order": "spins opposed in all of the In–In pairs at 5.42 Å, all at 5.71 Å and all at 7.04 Å (0.2 μB on In)", "energy_meV_per_magnetic_atom": 17.2}, {"order": "spins opposed in none of the In–In pairs at 5.42 Å, all at 5.71 Å and all at 7.04 Å", "energy_meV_per_magnetic_atom": 19.1}, {"order": "spins opposed in all of the In–In pairs at 5.71 Å (0.2 μB on only half of the In)", "energy_meV_per_magnetic_atom": 20}]}, "ground_state": {"method": "r²SCAN", "program": "dft", "energy_above_hull_meV_per_atom": 65}, "notes_on_the_results": {"notes": ["By their coarse meshes of k-points, the list's energies can be several meV off.", "The polarisation is averaged over about 0.1 eV, and is negative since it favours the minority spin.", "This is the lowest state found from 14 collinear starts. The list's distances and energies, per In, are from rougher runs with fewer k-points, on the structure relaxed from parallel spins. With the two compared states relaxed and with the full k-points, the best other state lies 14.6 meV per In higher. The list leaves out further states, from +23 up."]}}